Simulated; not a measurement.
{"formula": "Cu4NiS4", "space_group": "I-42m", "property": "magnetic ordering temperature, exchange couplings and magnons", "method": {"name": "r²SCAN linear response, with a classical Monte Carlo", "program": "The DFT code and UppASD 6.0.2"}, "notes": ["The spins are turned slightly, with all the electrons free to relax, and the energy is mapped on E = −Σ J e·e over pairs of unit vectors, so a positive J favours parallel spins.", "The model leaves out anisotropy, which can hold a collinear order against a small gain.", "The Curie–Weiss temperature is much rougher than an ordering temperature, and can have the wrong sign where couplings compete.", "A coupling's neighbours are the number of such pairs that an atom of its first site has, on average.", "An element's sites are numbered as they come in the structure.", "The remaining notes are on the crystal's structure and ground state.", "r²SCAN can give a metal moments that are too large, or that the real one lacks, and can choose the wrong order."], "caution": "Some of these results are doubtful; see the notes after them.", "values": {"neel_temperature_K": null, "mean_field_temperature_K": null, "curie_weiss_temperature_K": -41, "model_keeps_the_order": false, "magnon_bandwidth_meV": null, "mean_spins_with_what_they_induce_μB": {"Ni": 1.53}, "chief_couplings": [{"pair": "Ni–Ni", "distance_Å": 5.28, "neighbours": 4, "spins": "parallel", "J_meV": 4.58}, {"pair": "Ni–Ni", "distance_Å": 6.43, "neighbours": 8, "spins": "opposed", "J_meV": -1.18}, {"pair": "Ni–Ni", "distance_Å": 7.46, "neighbours": 4, "spins": "parallel", "J_meV": -4.8}, {"pair": "Ni–Ni", "distance_Å": 9.86, "neighbours": 16, "spins": "opposed", "J_meV": -0.66}, {"pair": "Ni–Ni", "distance_Å": 10.48, "neighbours": 2, "spins": "parallel", "J_meV": 0.75}, {"pair": "Ni–Ni", "distance_Å": 10.56, "neighbours": 4, "spins": "parallel", "J_meV": 0.55}, {"pair": "Ni–Ni", "distance_Å": 12.36, "neighbours": 8, "spins": "opposed", "J_meV": 0.47}]}, "structure": {"cell": {"a": 5.278, "c": 10.484}, "sites": [["Cu", "4c", 0, 0.5, 0], ["Cu", "4e", 0, 0, 0.2532], ["Ni", "2a", 0, 0, 0], ["S", "8i", 0.2471, 0.2471, 0.1253]], "relaxed_in": "r²SCAN", "starting_structure": "a calculated one from the Alexandria database"}, "ground_state": {"method": "r²SCAN", "program": "dft", "energy_above_hull_meV_per_atom": 35, "magnetic_order": "antiferromagnetic"}, "notes_on_the_results": {"notes": ["In this calculation it is a metal. The moment on Cu1 (0.10 μB) counts as induced, and not as a spin. Induced moments are by Hirshfeld's partitioning.", "All of one atom's couplings add up to: Ni +21.1 meV. In such a sum each counts as positive where it favours this order. The model fades them out between 12 and 24 Å, and each sum is of the faded ones, though the chief couplings are given whole. In the model, parallel spins lie 16 meV per spin above this order, with the structure held.", "Cooled in UppASD, the model ends in a spiral or canted state, 2.8 meV per spin below this order. That gain is 20.9% of the cooled state's energy. In that state the Ni–Ni pairs at 5.28 Å that are parallel in this order have a mean cosine of +0.02, and the Ni–Ni pairs at 7.46 Å that are parallel in this order have a mean cosine of −0.96.", "In a classical Monte Carlo (UppASD) the cooled state orders at 66 K, against 101 K in mean field. Since that state isn't the collinear order that was calculated, neither of its temperatures is given as a value. Couplings from small turns may not hold so far from the calculated order, so they suggest only that turning some spins would lower it.", "The response is on a k-mesh of 432 points, with a smearing of 0.1 eV.", "A metal's distant couplings converge slowly. In our test on 142 metals of up to 16 atoms, by the force theorem, a k-mesh 1.5 times as fine, with the couplings faded out by 36 Å, changed the mean-field temperature by a median 1%. It changed those stiffnesses and magnon speeds that we would give as values by a median 3%, and one in ten by over 14%, and it reversed the order's stability against small turns in 9 of the metals."]}, "run_times": {"this_property": ["r²SCAN single point (18 atoms, 75 k-points, spin-polarised, light settings): 23 s on 4 vCPUs (AMD EPYC).", "r²SCAN single point with exchange couplings (18 atoms, 432 k-points, spin-polarised): 7.7 min on 16 vCPUs (Intel Xeon).", "UppASD, classical Heisenberg Monte Carlo temperature scan with the model's ground state (2 spins and 376 couplings per cell, supercells of some thousands of spins): 3.8 min on 2 vCPUs (AMD EPYC).", "Together these used 2.2 vCPU-hours."]}}